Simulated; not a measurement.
{"formula": "C15H12S8", "space_group": "P2_1/c", "property": "electric field gradients and quadrupole couplings", "method": {"name": "r²SCAN+rVV10", "program": "dft", "known_error": "In our tests on 74 crystals, 83 quadrupole couplings of various elements lay typically 10% from the measured ones, and within 25% four times in five, though small ones can be far off."}, "notes": ["The gradients are for atoms at rest. Vzz is the tensor's principal value of largest size. A coupling is the size of eQVzz/h, for the isotope's tabulated quadrupole moment Q (Stone, IAEA, INDC(NDS)-0833, 2021). A site's number counts its element's sites in the structure's order.", "Our tests had no ²H. Where water or a CH₃, NH₃ or NH₄ group turns, a measured coupling is an average, and can be far smaller."], "caution": "Some of these results are doubtful; see the notes after them.", "values": {"sites": {"C1": {"Vzz_1e21_V_per_m2": -3.5, "asymmetry": 0.02}, "C2": {"Vzz_1e21_V_per_m2": 1.16, "asymmetry": 0.21}, "C3": {"Vzz_1e21_V_per_m2": -1.84, "asymmetry": 0.45}, "C4": {"Vzz_1e21_V_per_m2": -1.55, "asymmetry": 0.79}, "C5": {"Vzz_1e21_V_per_m2": 1.86, "asymmetry": 0.04}, "C6": {"Vzz_1e21_V_per_m2": -1.95, "asymmetry": 0.38}, "C7": {"Vzz_1e21_V_per_m2": 1.25, "asymmetry": 0.12}, "C8": {"Vzz_1e21_V_per_m2": -1.5, "asymmetry": 0.94}, "H1": {"Vzz_1e21_V_per_m2": 2.74, "asymmetry": 0.03, "isotope": "2H", "quadrupole_coupling_size_MHz": 0.189, "highest_NQR_line_MHz": 0.143}, "H2": {"Vzz_1e21_V_per_m2": 2.8, "asymmetry": 0.04, "isotope": "2H", "quadrupole_coupling_size_MHz": 0.193, "highest_NQR_line_MHz": 0.147}, "H3": {"Vzz_1e21_V_per_m2": 2.75, "asymmetry": 0.03, "isotope": "2H", "quadrupole_coupling_size_MHz": 0.19, "highest_NQR_line_MHz": 0.144}, "H4": {"Vzz_1e21_V_per_m2": 2.76, "asymmetry": 0.04, "isotope": "2H", "quadrupole_coupling_size_MHz": 0.191, "highest_NQR_line_MHz": 0.145}, "H5": {"Vzz_1e21_V_per_m2": 2.75, "asymmetry": 0.03, "isotope": "2H", "quadrupole_coupling_size_MHz": 0.19, "highest_NQR_line_MHz": 0.144}, "H6": {"Vzz_1e21_V_per_m2": 2.76, "asymmetry": 0.05, "isotope": "2H", "quadrupole_coupling_size_MHz": 0.19, "highest_NQR_line_MHz": 0.145}, "S1": {"Vzz_1e21_V_per_m2": 9.65, "asymmetry": 0.07, "Vzz_axis": "towards a neighbouring C", "isotope": "33S", "quadrupole_coupling_size_MHz": 16.2, "highest_NQR_line_MHz": 8.1}, "S2": {"Vzz_1e21_V_per_m2": 16.4, "asymmetry": 0.59, "Vzz_axis": "at 43° to its shortest bond (to C)", "isotope": "33S", "quadrupole_coupling_size_MHz": 27.6, "highest_NQR_line_MHz": 14.6}, "S3": {"Vzz_1e21_V_per_m2": -23.4, "asymmetry": 0.78, "Vzz_axis": "at 87° to its shortest bond (to C)", "isotope": "33S", "quadrupole_coupling_size_MHz": 39.3, "highest_NQR_line_MHz": 21.6}, "S4": {"Vzz_1e21_V_per_m2": -23.7, "asymmetry": 0.77, "Vzz_axis": "at 87° to its shortest bond (to C)", "isotope": "33S", "quadrupole_coupling_size_MHz": 39.8, "highest_NQR_line_MHz": 21.8}}}, "structure": {"cell": {"a": 8.739, "b": 6.86, "c": 14.821, "beta": 91.6}, "sites": [["C", "2a", 0, 0, 0], ["C", "4e", 0.0096, 0.1219, 0.3214], ["C", "4e", 0.1768, 0.1286, 0.3047], ["C", "4e", 0.2968, 0.1393, 0.3662], ["C", "4e", 0.4308, 0.5021, 0.019], ["C", "4e", 0.4364, 0.1319, 0.2337], ["C", "4e", 0.4344, 0.6281, 0.3295], ["C", "4e", 0.443, 0.1416, 0.3261], ["H", "4e", 0.0104, 0.5571, 0.1126], ["H", "4e", 0.0525, 0.5356, 0.2296], ["H", "4e", 0.0422, 0.7673, 0.1787], ["H", "4e", 0.341, 0.5403, 0.3002], ["H", "4e", 0.39, 0.7746, 0.3414], ["H", "4e", 0.4684, 0.5653, 0.3947], ["S", "4e", 0.1078, 0.6363, 0.4474], ["S", "4e", 0.2473, 0.1262, 0.1969], ["S", "4e", 0.2773, 0.1483, 0.4838], ["S", "4e", 0.3862, 0.6568, 0.1092]], "relaxed_in": "r²SCAN+rVV10", "starting_structure": "a measured one from the Crystallography Open Database"}, "ground_state": {"method": "r²SCAN+rVV10", "program": "dft", "energy_above_hull_meV_per_atom": 180, "magnetic_order": "none"}, "notes_on_the_results": {"notes": ["By Löwdin's projections, S2's p orbital along the axis of Vzz holds 0.96 electrons, and the two across it 1.50 each on average; S3's p orbital along the axis of Vzz holds 1.80 electrons, and the two across it 1.13 each on average; S4's p orbital along the axis of Vzz holds 1.80 electrons, and the two across it 1.13 each on average. These counts move charge from anions to cations, so they compare only between sites with like neighbours, and to about 0.03 electron. In our tests such counts followed large changes of a gradient, but not always those of about 10%.", "Where the asymmetry is near 1, Vzz's sign and axis say little.", "The remaining notes are on the crystal's structure and ground state.", "Its volume ends 6% smaller than in the measured structure from which it began. The calculation leaves out thermal and zero-point expansion.", "In our tests on crystals of molecules, so narrow a gap in r²SCAN+rVV10 was typically 25 to 40% narrower than HSE06's, which may itself be too narrow."]}, "run_times": {"this_property": ["r²SCAN+rVV10 single point with electric field gradients (70 atoms, 48 k-points): 51 s on 16 vCPUs (Intel Xeon).", "r²SCAN+rVV10 single point (70 atoms, 48 k-points): 55 s on 16 vCPUs (Intel Xeon).", "Together these used 28 vCPU-minutes."]}}